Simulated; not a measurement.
{"formula": "La4Bi2N", "space_group": "I4/mmm", "property": "relaxed structure and formation energy", "method": {"name": "r²SCAN+rVV10", "program": "our DFT code", "known_error": "On compounds with a large volume per atom in our tests, it missed measured formation enthalpies by 0.06 eV per atom and volumes by 1.7% on average. Its competing phases and elements may have used any of our builds. Put on one zero, their energies agreed within 0.13 meV per atom in nine of ten, but about one magnetic run in fifty ended in another state."}, "notes": ["A learned potential took the relaxation's first steps, and DFT finished it. No distortion of lower symmetry was looked for, except any that an order of spins or orbitals brings, so the crystal may be unstable against one.", "The values with spin–orbit coupling rest on a further run, with no atom moved and the spins started along c. All the others leave it out. In our tests on six compounds, our DFT code and VASP differed by 0.01 eV per atom on average in the coupling's effect on the formation energy.", "The hull is built from a list of measured and predicted phases of these elements, in the same method. Most of those were relaxed by a learned potential and then loosely by DFT, which in a few left the potential's cell as it was.", "Without spin–orbit coupling, which lowers free atoms of Tl, Pb, Bi and Po, the cohesive energy is too high.", "The states at the Fermi level are averaged over about 0.1 eV.", "A label such as La1 counts that element's sites, in the structure's order.", "The formation energy is relative to double hcp La, rhombohedral Bi and N₂ molecules.", "Our list of phases has no other structure of this formula, so none was compared."], "caution": "Some of these results are doubtful; see the notes after them.", "structure": {"cell": {"a": 4.947, "c": 17.246}, "sites": [["La", "4c", 0, 0.5, 0], ["La", "4e", 0, 0, 0.1637], ["Bi", "4e", 0, 0, 0.3572], ["N", "2a", 0, 0, 0]], "relaxed_in": "r²SCAN+rVV10", "before_relaxation": {"source": "a calculated one from the Alexandria database", "space_group": "I4/mmm", "cell": {"a": 5.005, "c": 17.14}, "sites": [["La", "4c", 0, 0.5, 0], ["La", "4e", 0, 0, 0.1588], ["Bi", "4e", 0, 0, 0.3561], ["N", "2a", 0, 0, 0]]}}, "values": {"formation_energy_eV_per_atom": -1.197, "energy_above_hull_meV_per_atom": 71, "cohesive_energy_eV_per_atom": 5.03, "band_gap_eV": 0.0, "states_at_fermi_level_per_eV_per_atom": 0.57, "unenhanced_sommerfeld_coefficient_mJ_per_K2_per_mol_of_atoms": 1.34, "density_g_per_cm3": 7.77, "volume_Å3_per_atom": 30.14, "magnetic_order": "ferromagnetic", "kind_of_order_is_decided_in_this_method": false, "net_moment_μB_per_formula_unit": 2.01, "formation_energy_with_spin_orbit_eV_per_atom": -1.18, "band_gap_with_spin_orbit_eV": 0.0, "states_at_fermi_level_with_spin_orbit_per_eV_per_atom": 0.56, "dimensions_of_bonding": 3, "is_polar": false, "nearest_neighbours_Å": {"La–N": 2.47, "La–Bi": 3.34}, "neighbours": {"La1": "2 N at 2.47 Å (180° apart), 4 Bi at 3.49 Å and 8 La (4 at 3.50 and 4 at 3.75 Å)", "La2": "1 N at 2.82 Å, 5 Bi (1 at 3.34 and 4 at 3.52 Å) and 4 La at 3.75 Å", "Bi": "9 La (1 at 3.34, 4 at 3.49 and 4 at 3.52 Å)", "N": "6 La (4 at 2.47 and 2 at 2.82 Å) [NLa₆ octahedron, uneven bonds]"}, "lowest_mixture_of_other_formulas": [{"formula": "La2BiN", "space_group": "P4/nmm", "share_of_atoms": 0.571, "formation_energy_eV_per_atom": -1.521, "structure_is_from": "the Materials Project"}, {"formula": "La2Bi", "space_group": "I4/mmm", "share_of_atoms": 0.429, "formation_energy_eV_per_atom": -0.93, "structure_is_from": "the Materials Project"}], "energy_above_that_mixture_meV_per_atom": 71}, "notes_on_the_results": {"notes": ["A rougher run with slight opposed spins ended close enough in energy to parallel spins that those may not be the lowest, so the kind of order isn't decided.", "DFT often gives a metal weak moments that the real one lacks, so this one's may not be real."]}, "run_times": {"relaxation_and_ground_state": ["The learned potential PET-MAD, first guess at the structure, which DFT may not use (7 atoms): 10 s on 4 vCPUs (AMD EPYC).", "Our DFT code, r²SCAN+rVV10 single point, 9 runs: from 6 s (7 atoms, 147 k-points, light settings) to 28 s (7 atoms, 147 k-points, spin-polarised, light settings) on 4 vCPUs, summing to 2.1 min.", "Our DFT code, r²SCAN+rVV10 single point, 5 runs (spin-polarised): from 10 s (14 atoms, 72 k-points, light settings) to 34 s (14 atoms, 100 k-points, light settings) on 16 vCPUs, summing to 81 s.", "Our DFT code, r²SCAN+rVV10 relaxation, 2 runs (7 atoms, 5 steps): 11 s (392 k-points) and 14 s (243 k-points, spin-polarised) on 16 vCPUs (AMD EPYC).", "Our DFT code, r²SCAN+rVV10 single point with band energies (7 atoms, 392 k-points, bands at 127 k-points, spin-polarised): 23 s on 16 vCPUs (AMD EPYC).", "Our DFT code, r²SCAN+rVV10 single point with density of states (7 atoms, 147 k-points, 1,176-point k-mesh for the density of states, spin-polarised): 12 s on 16 vCPUs (AMD EPYC).", "Our DFT code, r²SCAN+rVV10+SOC single point with density of states (7 atoms, 147 k-points, 1,176-point k-mesh for the density of states): 57 s on 16 vCPUs (Intel Xeon).", "Together these used 62 vCPU-minutes."]}}